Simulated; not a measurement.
{"formula": "Zr2AlC", "space_group": "R-3m", "property": "plasma frequency and Fermi velocity", "method": {"name": "r²SCAN", "program": "The DFT code and BoltzTraP2 26.3.1", "known_error": "In our tests on 28 metals, its plasma frequencies missed the measured ones by 13% in the median and were mostly too high, most of all in the magnets Fe and FeSn, at 1.7 and 2.6 times the measured."}, "notes": ["BoltzTraP2 interpolated the bands from 2317 irreducible k-points. The sums over the Fermi surface are at 300 K, without spin–orbit coupling. The plasma frequency is Drude's, unscreened. All electrons are taken to have one mean free path λ, which isn't calculated. Correlations that make electrons heavier are left out."], "caution": "The crystal's structure or ground state is in some doubt; see the notes after the results.", "values": {"plasma_frequency_eV": 4.03, "rms_fermi_velocity_1e5_m_per_s": 6.14, "resistivity_times_mean_free_path_1e-16_ohm_m2": 18.8, "lowest_plasma_frequency_eV": 2.36, "highest_plasma_frequency_eV": 4.64, "resistivity_times_mean_free_path_along_best_axis_1e-16_ohm_m2": 14.1, "resistivity_times_mean_free_path_along_worst_axis_1e-16_ohm_m2": 55.2}, "structure": {"cell": {"a": 3.316, "c": 21.796}, "sites": [["Zr", "6c", 0, 0, 0.2249], ["Al", "3a", 0, 0, 0], ["C", "3b", 0, 0, 0.5]], "relaxed_in": "r²SCAN", "starting_structure": "a calculated one from the Alexandria database"}, "ground_state": {"method": "r²SCAN", "program": "dft", "energy_above_hull_meV_per_atom": 74, "magnetic_order": "none"}, "notes_on_the_results": {"notes": ["The plasma frequency is 4.64 eV in the ab plane and 2.36 along c, with a root mean square of 4.03. On their own k-mesh, these sums have 0.28 states per eV and atom at the Fermi level.", "The resistivity times λ is 14.1 × 10⁻¹⁶ Ω m² in the ab plane and 55.2 along c, with a harmonic mean of 18.8.", "The remaining notes are on the crystal's structure and ground state.", "Another structure of this formula, one from the Materials Project in space group P6_3/mmc, lies 26 meV per atom below the crystal."]}, "run_times": {"this_property": ["r²SCAN single point with band energies, 5 runs (4 atoms, 722 k-points): from 8 s (bands at 132 k-points) to 12 s (bands at 320 k-points) on 4 vCPUs (AMD EPYC), summing to 49 s.", "r²SCAN single point with band energies, 2 runs (4 atoms, 722 k-points): 6 s (bands at 968 k-points) and 12 s (bands at 2,317 k-points) on 16 vCPUs (AMD EPYC).", "BoltzTraP2, band interpolation and Boltzmann transport, 4 runs (4 atoms, 3 bands): from 5 s (132 irreducible k-points) to 34 s (2,317 irreducible k-points) on 4 vCPUs (Intel Xeon), summing to 53 s.", "Together these used 12 vCPU-minutes."]}}